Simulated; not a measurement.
{"pair": "Al–Hg", "atomic_numbers": [13, 80], "series": ["Short-range repulsion between Al and another atom", "Short-range repulsion between Hg and another atom"], "about": "The energy of two neutral atoms as they're pushed together, over that of the separate atoms in the same method. It sets how an ion scatters and slows in plasma etching, sputtering and implantation. Each value is that of the lowest electronic state found with the nuclei at rest. A real collision can be too fast to stay in that state, and can eject electrons, and in a solid the neighbours change the last few eV.", "method": "All-electron calculations in PySCF, spin-unrestricted, with scalar relativity (spin-free X2C), Gaussian nuclei, density fitting and no spin–orbit coupling. The basis is Dyall's uncontracted all-electron triple-zeta one, to which we added even-tempered diffuse functions, and d and f functions in its gaps. It has no counterpoise correction. Of the functionals, r²SCAN is the main one, and only ωB97M-V has a term for dispersion.", "search": "At each distance r²SCAN searched the spins and the numbers of filled σ, π, δ and φ orbitals, in the like double-zeta basis, with real orbitals and the symmetry C2v. It moved one electron at a time, tried the neighbouring distances' configurations and orbitals, and tried opposite spins on the two atoms. The other methods ranked up to twelve of its configurations within 2 eV of its lowest, in that basis. Its own lowest few and each of theirs were then run in the triple-zeta basis, where each method gives its lowest. They all start from r²SCAN's orbitals, so they can miss a state that it puts higher or lacks, as where Hartree–Fock would part the two spins further, or slide into another of the same symmetry. No solution's stability was tested, so one may be a saddle point, and too high. For each free atom, up to eight within 2 eV were run in every method. A d-block atom was also run from every high-spin filling of its s and d orbitals, and of their hybrids. Under about 100 eV, Hartree–Fock then made a like search of its own for the pair, and gives the lower of its two results. MP2 and CCSD(T) weren't run on that search's states.", "correlated_methods": "CCSD(T) is unrestricted MP2 in the triple-zeta basis, plus the difference between CCSD(T) and MP2 in the double-zeta one, without its highest empty orbitals. For the pair it's the lowest over the configurations that are lowest in r²SCAN, ωB97M-V or MP2. A run with an amplitude over 0.6 has broken down, and isn't counted, for the pair or for an atom. CCSD(T) also needs the same Hartree–Fock determinant in both bases. So under 100 eV it isn't given where a jump in the difference between their MP2 correlation energies suggests otherwise, as at about 0.2% of points. MP2 and CCSD(T) correlate the outer 15 of the 93 electrons, and are given only at distances where a gap still lies between those and the rest. In MP2 tests of four heavy pairs that freeze shallow shells, that raised the repulsion by up to 4% at 20 to 110 eV, and by up to 16% at a few eV.", "formulas": "ZBL, Kr–C and Molière aren't calculations of this pair. They're the general screened Coulomb formulas that simulators of sputtering and implantation use, with the last two on Firsov's screening length, as in SDTrimSP's manual (Mutzke et al., report IPP 2019-02).", "numerical_checks": "A sample of 89 pairs was searched again, about twice as widely. Atoms with open d shells are the hardest to search, and there is one such atom in 39 of those pairs, and two in 14. Of the sample's 1845 distances, the second search was over 0.05 eV lower at 5 (at worst by 0.08 eV, for Mg–La at 2.2 Å, or 4% of its energy of 2.11 eV), and the first at 4 (at worst by 0.12 eV, for Br–Zr at 2 Å, or 7.1% of its energy of -1.67 eV). At 24 test geometries of 12 pairs, a much finer grid, exact integrals on the same density, and dropping fewer nearly dependent functions each moved r²SCAN's repulsion by at most 0.004 eV, and at most 0.7%.", "lab_check": "This sort of pair hasn't been checked against measurements, which we have only for pairs of noble gases. Pairs of noble gases missed our check against 26 curves of 14 pairs, which were fitted to the scattering of fast beams between 1954 and 1974, and mostly come from one review (Leonas, Sov. Phys. Usp. 15, 266 (1973)). At the middles of those curves, from 0.4 to 78 eV, r²SCAN's closest approach is off by a mean 5.4% (the mark was 5%, the signed mean is +3.7% and the worst 13%), CCSD(T)'s by 5.4% and the ZBL formula's by 9.7%. In its changes between pairs, of a mean 0.61 Å, r²SCAN is off by 21% (the mark was a third), with the right sign in 219 of the 222 over 0.1 Å.", "free_atoms_in_r²SCAN": {"Al": {"spin": 1, "highest_filled_level_eV": -3.33}, "Hg": {"spin": 0, "highest_filled_level_eV": -7.01}}, "energies_eV": [{"distance_Å": 0.25, "r²SCAN": 9759.1, "LDA": 9743.1, "PBE0": 9755.9, "ωB97M-V": 9759.2, "Hartree–Fock": 9766.8, "ZBL": 10469.0, "Kr–C": 9743.8, "Molière": 9869.5}, {"distance_Å": 0.3, "r²SCAN": 6261.3, "LDA": 6248.2, "PBE0": 6259.0, "ωB97M-V": 6261.5, "Hartree–Fock": 6267.8, "ZBL": 6755.7, "Kr–C": 6282.2, "Molière": 6624.3}, {"distance_Å": 0.35, "r²SCAN": 4223.3, "LDA": 4211.4, "PBE0": 4221.4, "ωB97M-V": 4223.7, "Hartree–Fock": 4229.4, "ZBL": 4552.8, "Kr–C": 4220.9, "Molière": 4650.1}, {"distance_Å": 0.4, "r²SCAN": 2951.1, "LDA": 2940.8, "PBE0": 2949.4, "ωB97M-V": 2951.5, "Hartree–Fock": 2956.8, "ZBL": 3174.0, "Kr–C": 2927.4, "Molière": 3367.4}, {"distance_Å": 0.45, "r²SCAN": 2107.2, "LDA": 2098.5, "PBE0": 2105.9, "ωB97M-V": 2107.7, "Hartree–Fock": 2112.0, "ZBL": 2273.7, "Kr–C": 2082.9, "Molière": 2493.3}, {"distance_Å": 0.5, "r²SCAN": 1530.8, "LDA": 1523.3, "PBE0": 1529.8, "ωB97M-V": 1531.2, "Hartree–Fock": 1534.9, "ZBL": 1665.4, "Kr–C": 1513.8, "Molière": 1876.6}, {"distance_Å": 0.6, "r²SCAN": 853.4, "LDA": 847.9, "PBE0": 852.9, "ωB97M-V": 853.8, "Hartree–Fock": 856.5, "MP2": 856.6, "CCSD(T)": 856.5, "ZBL": 941.2, "Kr–C": 841.5, "Molière": 1100.4}, {"distance_Å": 0.7, "r²SCAN": 510.2, "LDA": 505.7, "PBE0": 509.8, "ωB97M-V": 510.5, "Hartree–Fock": 512.8, "MP2": 513.1, "CCSD(T)": 513.0, "ZBL": 560.5, "Kr–C": 493.1, "Molière": 666.1}, {"distance_Å": 0.8, "r²SCAN": 320.1, "LDA": 316.4, "PBE0": 319.9, "ωB97M-V": 320.4, "Hartree–Fock": 322.7, "MP2": 323.0, "CCSD(T)": 323.0, "ZBL": 347.0, "Kr–C": 300.4, "Molière": 412.2}, {"distance_Å": 0.9, "r²SCAN": 204.6, "LDA": 201.8, "PBE0": 204.7, "ωB97M-V": 205.2, "Hartree–Fock": 206.9, "MP2": 207.2, "CCSD(T)": 207.3, "ZBL": 221.4, "Kr–C": 188.3, "Molière": 259.2}, {"distance_Å": 1.0, "r²SCAN": 130.0, "LDA": 127.8, "PBE0": 130.1, "ωB97M-V": 130.6, "Hartree–Fock": 132.0, "MP2": 131.7, "CCSD(T)": 132.0, "ZBL": 144.8, "Kr–C": 120.7, "Molière": 165.1}, {"distance_Å": 1.1, "r²SCAN": 83.28, "LDA": 81.73, "PBE0": 83.55, "ωB97M-V": 83.88, "Hartree–Fock": 84.74, "MP2": 84.42, "CCSD(T)": 84.73, "ZBL": 96.79, "Kr–C": 78.59, "Molière": 106.2}, {"distance_Å": 1.2, "r²SCAN": 54.2, "LDA": 52.94, "PBE0": 54.54, "ωB97M-V": 54.72, "Hartree–Fock": 55.36, "MP2": 55.02, "CCSD(T)": 55.37, "ZBL": 65.92, "Kr–C": 51.84, "Molière": 68.88}, {"distance_Å": 1.3, "r²SCAN": 35.78, "LDA": 34.54, "PBE0": 36.04, "ωB97M-V": 36.06, "Hartree–Fock": 36.87, "MP2": 36.37, "CCSD(T)": 36.61, "ZBL": 45.67, "Kr–C": 34.53, "Molière": 44.99}, {"distance_Å": 1.4, "r²SCAN": 23.71, "LDA": 22.67, "PBE0": 24.0, "ωB97M-V": 24.02, "Hartree–Fock": 25.0, "MP2": 24.18, "CCSD(T)": 24.45, "ZBL": 32.14, "Kr–C": 23.18, "Molière": 29.56}, {"distance_Å": 1.5, "r²SCAN": 15.75, "LDA": 14.85, "PBE0": 16.05, "ωB97M-V": 16.07, "Hartree–Fock": 17.21, "MP2": 16.15, "CCSD(T)": 16.43, "ZBL": 22.95, "Kr–C": 15.67, "Molière": 19.53}, {"distance_Å": 1.6, "r²SCAN": 10.41, "LDA": 9.622, "PBE0": 10.72, "ωB97M-V": 10.74, "Hartree–Fock": 11.97, "MP2": 10.78, "CCSD(T)": 11.04, "ZBL": 16.6, "Kr–C": 10.64, "Molière": 12.95}, {"distance_Å": 1.8, "r²SCAN": 4.33, "LDA": 3.704, "PBE0": 4.618, "ωB97M-V": 4.665, "Hartree–Fock": 5.791, "MP2": 4.71, "CCSD(T)": 4.874, "ZBL": 8.996, "Kr–C": 4.974, "Molière": 5.766}, {"distance_Å": 2.0, "r²SCAN": 1.521, "LDA": 1.013, "PBE0": 1.768, "ωB97M-V": 1.836, "Hartree–Fock": 2.818, "MP2": 1.925, "CCSD(T)": 1.994, "ZBL": 5.071, "Kr–C": 2.357, "Molière": 2.599}, {"distance_Å": 2.2, "r²SCAN": 0.268, "LDA": -0.153, "PBE0": 0.466, "ωB97M-V": 0.55, "Hartree–Fock": 1.38, "MP2": 0.651, "CCSD(T)": 0.675, "ZBL": 2.95, "Kr–C": 1.128, "Molière": 1.183}, {"distance_Å": 2.4, "r²SCAN": -0.236, "LDA": -0.591, "PBE0": -0.087, "ωB97M-V": 0.004, "Hartree–Fock": 0.692, "MP2": 0.063, "CCSD(T)": 0.113, "ZBL": 1.758, "Kr–C": 0.545, "Molière": 0.543}, {"distance_Å": 2.6, "r²SCAN": -0.39, "LDA": -0.692, "PBE0": -0.284, "ωB97M-V": -0.197, "Hartree–Fock": 0.358, "MP2": -0.199, "CCSD(T)": -0.111, "ZBL": 1.068, "Kr–C": 0.265, "Molière": 0.251}], "closest_approach": {"about": "The turning point of a head-on collision with that energy in the centre-of-mass frame, by interpolating each method's energies.", "values": [{"energy_eV": 1, "distance_Å": {"r²SCAN": 2.064, "LDA": 2.001, "PBE0": 2.097, "ωB97M-V": 2.11, "Hartree–Fock": 2.292, "MP2": 2.128, "CCSD(T)": 2.133, "ZBL": 2.627, "Kr–C": 2.233, "Molière": 2.243}, "formulas'_errors_in_%_of_r²SCAN's_distance": {"ZBL": 27.3, "Kr–C": 8.2, "Molière": 8.7}, "of_the_methods_but_Hartree–Fock": {"spread_in_%_of_r²SCAN's_distance": 6.4, "against_ZBL": "all stop the atoms closer together"}}, {"energy_eV": 3, "distance_Å": {"r²SCAN": 1.876, "LDA": 1.839, "PBE0": 1.894, "ωB97M-V": 1.898, "Hartree–Fock": 1.982, "MP2": 1.904, "CCSD(T)": 1.912, "ZBL": 2.194, "Kr–C": 1.935, "Molière": 1.964}, "formulas'_errors_in_%_of_r²SCAN's_distance": {"ZBL": 16.9, "Kr–C": 3.2, "Molière": 4.7}, "of_the_methods_but_Hartree–Fock": {"spread_in_%_of_r²SCAN's_distance": 3.9, "against_ZBL": "all stop the atoms closer together"}}, {"energy_eV": 10, "distance_Å": {"r²SCAN": 1.609, "LDA": 1.591, "PBE0": 1.617, "ωB97M-V": 1.618, "Hartree–Fock": 1.649, "MP2": 1.618, "CCSD(T)": 1.625, "ZBL": 1.764, "Kr–C": 1.616, "Molière": 1.664}, "formulas'_errors_in_%_of_r²SCAN's_distance": {"ZBL": 9.6, "Kr–C": 0.4, "Molière": 3.4}, "of_the_methods_but_Hartree–Fock": {"spread_in_%_of_r²SCAN's_distance": 2.1, "against_ZBL": "all stop the atoms closer together"}}, {"energy_eV": 30, "distance_Å": {"r²SCAN": 1.343, "LDA": 1.333, "PBE0": 1.345, "ωB97M-V": 1.345, "Hartree–Fock": 1.353, "MP2": 1.347, "CCSD(T)": 1.349, "ZBL": 1.42, "Kr–C": 1.335, "Molière": 1.396}, "formulas'_errors_in_%_of_r²SCAN's_distance": {"ZBL": 5.8, "Kr–C": -0.6, "Molière": 4.0}, "of_the_methods_but_Hartree–Fock": {"spread_in_%_of_r²SCAN's_distance": 1.2, "against_ZBL": "all stop the atoms closer together"}}, {"energy_eV": 100, "distance_Å": {"r²SCAN": 1.059, "LDA": 1.055, "PBE0": 1.059, "ωB97M-V": 1.06, "Hartree–Fock": 1.062, "MP2": 1.062, "CCSD(T)": 1.062, "ZBL": 1.092, "Kr–C": 1.043, "Molière": 1.114}, "formulas'_errors_in_%_of_r²SCAN's_distance": {"ZBL": 3.1, "Kr–C": -1.4, "Molière": 5.2}, "of_the_methods_but_Hartree–Fock": {"spread_in_%_of_r²SCAN's_distance": 0.7, "against_ZBL": "all stop the atoms closer together"}}, {"energy_eV": 300, "distance_Å": {"r²SCAN": 0.814, "LDA": 0.812, "PBE0": 0.814, "ωB97M-V": 0.815, "Hartree–Fock": 0.816, "MP2": 0.816, "CCSD(T)": 0.816, "ZBL": 0.832, "Kr–C": 0.8, "Molière": 0.868}, "formulas'_errors_in_%_of_r²SCAN's_distance": {"ZBL": 2.1, "Kr–C": -1.7, "Molière": 6.6}, "of_the_methods_but_Hartree–Fock": {"spread_in_%_of_r²SCAN's_distance": 0.6, "against_ZBL": "all stop the atoms closer together"}}, {"energy_eV": 1000, "distance_Å": {"r²SCAN": 0.572, "LDA": 0.57, "PBE0": 0.571, "ωB97M-V": 0.572, "Hartree–Fock": 0.572, "ZBL": 0.589, "Kr–C": 0.57, "Molière": 0.619}, "formulas'_errors_in_%_of_r²SCAN's_distance": {"ZBL": 3.0, "Kr–C": -0.3, "Molière": 8.2}, "of_the_methods_but_Hartree–Fock": {"spread_in_%_of_r²SCAN's_distance": 0.2, "against_ZBL": "all stop the atoms closer together"}}, {"energy_eV": 3000, "distance_Å": {"r²SCAN": 0.3976, "LDA": 0.3971, "PBE0": 0.3975, "ωB97M-V": 0.3977, "Hartree–Fock": 0.3979, "ZBL": 0.4082, "Kr–C": 0.3965, "Molière": 0.4188}, "formulas'_errors_in_%_of_r²SCAN's_distance": {"ZBL": 2.7, "Kr–C": -0.3, "Molière": 5.3}, "of_the_methods_but_Hartree–Fock": {"spread_in_%_of_r²SCAN's_distance": 0.1, "against_ZBL": "all stop the atoms closer together"}}]}, "momentum_transfer_cross_section": {"about": "The classical scattering integral of 1 − cos θ over the impact area, at that energy in the centre-of-mass frame, by our own quadrature. A calculated curve counts only where it's positive, so the pair's attraction is left out. The nuclear stopping is the energy that the moving atom loses to one at rest, integrated over the impact area, and so is that area times half its loss in a head-on collision. It's for the elements' mean masses, and leaves out electronic stopping.", "values": [{"energy_eV": 100, "area_Å²": {"r²SCAN": 4.09, "LDA": 4.06, "PBE0": 4.09, "ωB97M-V": 4.1, "Hartree–Fock": 4.1, "MP2": 4.11, "CCSD(T)": 4.11, "ZBL": 4.39, "Kr–C": 3.99, "Molière": 4.48}, "formulas'_errors_in_%_of_r²SCAN's_area": {"ZBL": 7.4, "Kr–C": -2.5, "Molière": 9.5}, "nuclear_stopping": {"Al on Hg": {"energy_in_the_laboratory_eV": 113, "eV_Å²": {"r²SCAN": 97.0, "ZBL": 104.0}}, "Hg on Al": {"energy_in_the_laboratory_eV": 843, "eV_Å²": {"r²SCAN": 721.0, "ZBL": 774.0}}}}, {"energy_eV": 300, "area_Å²": {"r²SCAN": 2.52, "LDA": 2.5, "PBE0": 2.52, "ωB97M-V": 2.52, "Hartree–Fock": 2.53, "MP2": 2.53, "CCSD(T)": 2.53, "ZBL": 2.62, "Kr–C": 2.42, "Molière": 2.82}, "formulas'_errors_in_%_of_r²SCAN's_area": {"ZBL": 4.0, "Kr–C": -3.9, "Molière": 11.9}, "nuclear_stopping": {"Al on Hg": {"energy_in_the_laboratory_eV": 340, "eV_Å²": {"r²SCAN": 179.0, "ZBL": 186.0}}, "Hg on Al": {"energy_in_the_laboratory_eV": 2530, "eV_Å²": {"r²SCAN": 1330.0, "ZBL": 1390.0}}}}, {"energy_eV": 1000, "area_Å²": {"r²SCAN": 1.3, "LDA": 1.29, "PBE0": 1.3, "ωB97M-V": 1.3, "Hartree–Fock": 1.3, "ZBL": 1.37, "Kr–C": 1.28, "Molière": 1.51}, "formulas'_errors_in_%_of_r²SCAN's_area": {"ZBL": 5.3, "Kr–C": -1.8, "Molière": 16.5}, "nuclear_stopping": {"Al on Hg": {"energy_in_the_laboratory_eV": 1135, "eV_Å²": {"r²SCAN": 308.0, "ZBL": 324.0}}, "Hg on Al": {"energy_in_the_laboratory_eV": 8434, "eV_Å²": {"r²SCAN": 2290.0, "ZBL": 2410.0}}}}, {"energy_eV": 3000, "area_Å²": {"r²SCAN": 0.652, "LDA": 0.65, "PBE0": 0.652, "ωB97M-V": 0.652, "Hartree–Fock": 0.653, "ZBL": 0.688, "Kr–C": 0.647, "Molière": 0.747}, "formulas'_errors_in_%_of_r²SCAN's_area": {"ZBL": 5.5, "Kr–C": -0.7, "Molière": 14.5}, "nuclear_stopping": {"Al on Hg": {"energy_in_the_laboratory_eV": 3404, "eV_Å²": {"r²SCAN": 464.0, "ZBL": 489.0}}, "Hg on Al": {"energy_in_the_laboratory_eV": 25303, "eV_Å²": {"r²SCAN": 3450.0, "ZBL": 3640.0}}}}]}, "electronic_states": {"about": "In r²SCAN. The screening is the energy as a share of the bare nuclei's repulsion. The spin is the excess of electrons with one spin over those with the other, or 2S. Where S² is well over S(S + 1), the determinant mixes several spin states, and its spin needn't be the true ground state's. Other methods' spins are given where their lowest configuration's differs. A dipole is positive if the second atom's end is. The next configuration's energy is over the lowest's, and is given only where one that was run lies within 1 eV. It has to differ in its numbers of σ, π, δ or φ electrons, or of doubly filled orbitals.", "values": [{"distance_Å": 0.25, "screening": 0.163, "electrons": "34 σ, 39 π, 16 δ, 4 φ", "spin": 1, "S²": 0.76, "highest_filled_level_eV": -3.71, "dipole_D": -3.96, "next_configuration_eV": 0.46, "starts_tried": 12}, {"distance_Å": 0.3, "screening": 0.125, "electrons": "33 σ, 40 π, 16 δ, 4 φ", "spin": 1, "S²": 0.75, "highest_filled_level_eV": -4.81, "dipole_D": -4.71, "starts_tried": 7}, {"distance_Å": 0.35, "screening": 0.0987, "electrons": "33 σ, 40 π, 16 δ, 4 φ", "spin": 1, "S²": 0.75, "highest_filled_level_eV": -5.79, "dipole_D": -2.91, "next_configuration_eV": 0.07, "starts_tried": 6}, {"distance_Å": 0.4, "screening": 0.0788, "electrons": "34 σ, 39 π, 16 δ, 4 φ", "spin": 1, "S²": 0.76, "highest_filled_level_eV": -5.72, "dipole_D": -1.57, "starts_tried": 6}, {"distance_Å": 0.45, "screening": 0.0633, "electrons": "34 σ, 39 π, 16 δ, 4 φ", "spin": 1, "S²": 0.76, "highest_filled_level_eV": -6.26, "dipole_D": -0.62, "starts_tried": 6}, {"distance_Å": 0.5, "screening": 0.0511, "electrons": "33 σ, 40 π, 16 δ, 4 φ", "spin": 1, "S²": 0.76, "highest_filled_level_eV": -6.67, "dipole_D": -0.05, "next_configuration_eV": 0.29, "starts_tried": 6}, {"distance_Å": 0.6, "screening": 0.0342, "electrons": "33 σ, 40 π, 16 δ, 4 φ", "spin": 1, "S²": 0.76, "highest_filled_level_eV": -6.81, "dipole_D": 1.55, "starts_tried": 6}, {"distance_Å": 0.7, "screening": 0.0238, "electrons": "33 σ, 40 π, 16 δ, 4 φ", "spin": 1, "S²": 0.76, "highest_filled_level_eV": -6.64, "dipole_D": 2.53, "starts_tried": 7}, {"distance_Å": 0.8, "screening": 0.0171, "electrons": "33 σ, 40 π, 16 δ, 4 φ", "spin": 1, "S²": 0.76, "highest_filled_level_eV": -5.87, "dipole_D": 2.76, "next_configuration_eV": 0.33, "starts_tried": 11}, {"distance_Å": 0.9, "screening": 0.0123, "electrons": "35 σ, 38 π, 16 δ, 4 φ", "spin": 3, "S²": 3.77, "highest_filled_level_eV": -5.33, "dipole_D": 1.96, "next_configuration_eV": 0.24, "starts_tried": 14}, {"distance_Å": 1.0, "screening": 0.00868, "electrons": "35 σ, 38 π, 16 δ, 4 φ", "spin": 3, "S²": 3.76, "highest_filled_level_eV": -5.82, "dipole_D": 0.18, "starts_tried": 13}, {"distance_Å": 1.1, "screening": 0.00612, "electrons": "35 σ, 38 π, 16 δ, 4 φ", "spin": 3, "S²": 3.76, "highest_filled_level_eV": -5.32, "dipole_D": -0.34, "next_configuration_eV": 0.69, "starts_tried": 12}, {"distance_Å": 1.2, "screening": 0.00434, "electrons": "35 σ, 38 π, 16 δ, 4 φ", "spin": 3, "S²": 3.76, "highest_filled_level_eV": -5.0, "dipole_D": -0.29, "spin_in_other_methods": {"LDA": 1, "ωB97M-V": 1}, "next_configuration_eV": 0.25, "starts_tried": 11}, {"distance_Å": 1.3, "screening": 0.00311, "electrons": "36 σ, 37 π, 16 δ, 4 φ", "spin": 1, "S²": 0.76, "highest_filled_level_eV": -4.62, "dipole_D": 0.0, "spin_in_other_methods": {"Hartree–Fock": 3}, "next_configuration_eV": 0.06, "starts_tried": 12}, {"distance_Å": 1.4, "screening": 0.00222, "electrons": "36 σ, 37 π, 16 δ, 4 φ", "spin": 1, "S²": 0.76, "highest_filled_level_eV": -4.46, "dipole_D": 0.21, "spin_in_other_methods": {"Hartree–Fock": 3}, "next_configuration_eV": 0.3, "starts_tried": 11}, {"distance_Å": 1.5, "screening": 0.00158, "electrons": "36 σ, 37 π, 16 δ, 4 φ", "spin": 1, "S²": 0.76, "highest_filled_level_eV": -4.33, "dipole_D": 0.36, "spin_in_other_methods": {"Hartree–Fock": 3}, "next_configuration_eV": 0.5, "starts_tried": 10}, {"distance_Å": 1.6, "screening": 0.00111, "electrons": "36 σ, 37 π, 16 δ, 4 φ", "spin": 1, "S²": 0.76, "highest_filled_level_eV": -4.24, "dipole_D": 0.46, "next_configuration_eV": 0.67, "starts_tried": 11}, {"distance_Å": 1.8, "screening": 0.00052, "electrons": "36 σ, 37 π, 16 δ, 4 φ", "spin": 1, "S²": 0.76, "highest_filled_level_eV": -4.07, "dipole_D": 0.58, "next_configuration_eV": 0.99, "starts_tried": 11}, {"distance_Å": 2.0, "screening": 0.000203, "electrons": "36 σ, 37 π, 16 δ, 4 φ", "spin": 1, "S²": 0.76, "highest_filled_level_eV": -3.92, "dipole_D": 0.62, "starts_tried": 11}, {"distance_Å": 2.2, "screening": 3.94e-05, "electrons": "36 σ, 37 π, 16 δ, 4 φ", "spin": 1, "S²": 0.76, "highest_filled_level_eV": -3.78, "dipole_D": 0.6, "starts_tried": 12}, {"distance_Å": 2.4, "screening": -3.78e-05, "electrons": "36 σ, 37 π, 16 δ, 4 φ", "spin": 1, "S²": 0.76, "highest_filled_level_eV": -3.65, "dipole_D": 0.57, "next_configuration_eV": 0.74, "starts_tried": 11}, {"distance_Å": 2.6, "screening": -6.78e-05, "electrons": "36 σ, 37 π, 16 δ, 4 φ", "spin": 1, "S²": 0.76, "highest_filled_level_eV": -3.55, "dipole_D": 0.54, "next_configuration_eV": 0.53, "starts_tried": 10}]}, "convergence_with_the_basis": [{"distance_Å": 0.4, "r²SCAN_eV": {"double_zeta": 2981.2, "triple_zeta": 2951.1, "quadruple_zeta": 2947.5}, "triple_over_quadruple_in_%": 0.1}, {"distance_Å": 0.8, "r²SCAN_eV": {"double_zeta": 324.6, "triple_zeta": 320.1, "quadruple_zeta": 319.4}, "triple_over_quadruple_in_%": 0.2}, {"distance_Å": 1.3, "r²SCAN_eV": {"double_zeta": 36.37, "triple_zeta": 35.78, "quadruple_zeta": 35.69}, "triple_over_quadruple_in_%": 0.3}, {"distance_Å": 1.8, "r²SCAN_eV": {"double_zeta": 4.555, "triple_zeta": 4.33, "quadruple_zeta": 4.306}, "triple_over_quadruple_in_%": 0.6}], "against_VASP": {"about": "How close VASP's PAW files can come. These are other runs than those above: r²SCAN without spin and with Fermi smearing of 0.3 eV, for the pair and its atoms, so that both codes treat spin and occupations alike. The values are free energies. VASP had its PBE-made files, a cubic box of 11 Å and the stated cutoff. Its error is against PySCF with all electrons, and includes those of its frozen cores, its overlapping spheres, its cutoff and its box, and that of PySCF's basis. The box's reached 3.5% in tests with Cs, at 3 eV. VASP's error is given as a percentage only where the all-electron repulsion is over 3 eV. A null is a run that didn't converge or finish, as VASP's may not where its spheres overlap far.", "values": [{"distance_Å": 0.9, "all_electrons_eV": 205.4, "VASP_eV": {"Al and Hg at 400 eV": 77.51, "Al_sv_GW and Hg_sv_GW at 900 eV": null}, "error_in_%": {"Al and Hg at 400 eV": -62.3}}, {"distance_Å": 1.0, "all_electrons_eV": 130.7, "VASP_eV": {"Al and Hg at 400 eV": 59.33, "Al_sv_GW and Hg_sv_GW at 900 eV": 57.78}, "error_in_%": {"Al and Hg at 400 eV": -54.6, "Al_sv_GW and Hg_sv_GW at 900 eV": -55.8}}, {"distance_Å": 1.1, "all_electrons_eV": 83.76, "VASP_eV": {"Al and Hg at 400 eV": 46.6, "Al_sv_GW and Hg_sv_GW at 900 eV": 51.67}, "error_in_%": {"Al and Hg at 400 eV": -44.4, "Al_sv_GW and Hg_sv_GW at 900 eV": -38.3}}, {"distance_Å": 1.2, "all_electrons_eV": 54.38, "VASP_eV": {"Al and Hg at 400 eV": 36.58, "Al_sv_GW and Hg_sv_GW at 900 eV": 44.58}, "error_in_%": {"Al and Hg at 400 eV": -32.7, "Al_sv_GW and Hg_sv_GW at 900 eV": -18.0}}, {"distance_Å": 1.3, "all_electrons_eV": 35.74, "VASP_eV": {"Al and Hg at 400 eV": 28.05, "Al_sv_GW and Hg_sv_GW at 900 eV": 34.12}, "error_in_%": {"Al and Hg at 400 eV": -21.5, "Al_sv_GW and Hg_sv_GW at 900 eV": -4.5}}, {"distance_Å": 1.4, "all_electrons_eV": 23.68, "VASP_eV": {"Al and Hg at 400 eV": 20.79, "Al_sv_GW and Hg_sv_GW at 900 eV": 23.77}, "error_in_%": {"Al and Hg at 400 eV": -12.2, "Al_sv_GW and Hg_sv_GW at 900 eV": 0.4}}, {"distance_Å": 1.5, "all_electrons_eV": 15.72, "VASP_eV": {"Al and Hg at 400 eV": 14.85, "Al_sv_GW and Hg_sv_GW at 900 eV": 15.97}, "error_in_%": {"Al and Hg at 400 eV": -5.5, "Al_sv_GW and Hg_sv_GW at 900 eV": 1.6}}, {"distance_Å": 1.6, "all_electrons_eV": 10.38, "VASP_eV": {"Al and Hg at 400 eV": 10.25, "Al_sv_GW and Hg_sv_GW at 900 eV": 10.56}, "error_in_%": {"Al and Hg at 400 eV": -1.3, "Al_sv_GW and Hg_sv_GW at 900 eV": 1.8}}, {"distance_Å": 1.8, "all_electrons_eV": 4.304, "VASP_eV": {"Al and Hg at 400 eV": 4.405, "Al_sv_GW and Hg_sv_GW at 900 eV": 4.356}, "error_in_%": {"Al and Hg at 400 eV": 2.3, "Al_sv_GW and Hg_sv_GW at 900 eV": 1.2}}, {"distance_Å": 2.0, "all_electrons_eV": 1.5, "VASP_eV": {"Al and Hg at 400 eV": 1.562, "Al_sv_GW and Hg_sv_GW at 900 eV": 1.516}}, {"distance_Å": 2.2, "all_electrons_eV": 0.25, "VASP_eV": {"Al and Hg at 400 eV": 0.285, "Al_sv_GW and Hg_sv_GW at 900 eV": 0.27}}]}, "run_times": ["a free atom's levels in PySCF, in r²SCAN and then Hartree–Fock, to choose its frozen core, 2 runs (1 atoms): 2 to 8 s each on 16 vCPUs (AMD EPYC).", "all-electron runs of a free atom in PySCF: a search of its configurations in r²SCAN, and then LDA, PBE0, ωB97M-V, Hartree–Fock, MP2 and CCSD(T), 2 runs (1 atoms): 7 to 48 s each on 16 vCPUs (AMD EPYC, Intel Xeon).", "all-electron runs of the pair at each distance in PySCF: a search of its configurations in r²SCAN, and then LDA, PBE0, ωB97M-V, Hartree–Fock, MP2 and CCSD(T) (2 atoms): 1,799 s on 32 vCPUs (AMD EPYC).", "a search of the pair's configurations, in all-electron Hartree–Fock in PySCF (2 atoms): 1,690 s on 16 vCPUs (AMD EPYC).", "all-electron r²SCAN single points without spin in PySCF, of the pair and its atoms (2 atoms): 161 s on 16 vCPUs (AMD EPYC)."]}